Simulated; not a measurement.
{"formula": "SrAg2GeSeS3", "space_group": "P1", "property": "large polarons", "method": {"name": "r²SCAN, by Fröhlich's model and Feynman's solution of it, from the band masses, the Born charges and the vibrations at Γ", "program": "dft", "known_error": "In our tests on six simple semiconductors and halides, the electrons' coupling lay within 20% of the value that follows from measurements in five (listed by Devreese, arXiv:cond-mat/0004497) and was half of it in CuCl (whose measured phonon we took from memory), and holes, edges of d or f bands and compounds of Pb, Bi or Po weren't tested."}, "notes": ["Spin–orbit coupling is left out. Where an edge is made of the levels of Se, other than s levels, it can change that carrier's mass severalfold, and the other values change with the mass.", "Masses are in electron masses, at the polar phonons' energy from each band edge, and α is the Fröhlich coupling. The model leaves out short-range forces, which can trap a carrier whatever its α.", "Here k is in the reciprocal vectors of the cell that is given.", "The remaining notes are on the crystal's structure and ground state.", "r²SCAN puts Cu's and Ag's filled d levels too high, so such a compound's gap is typically 0.6 to 1.1 eV too narrow, and can close."], "caution": "Some of these results are doubtful; see the notes after them.", "structure": {"cell": {"a": 6.221, "b": 6.255, "c": 6.255, "alpha": 111.7, "beta": 113.12, "gamma": 103.1}, "sites": [["Ag", "1a", 0, 0, 0], ["Ag", "1a", 0.4048, 0.375, -0.0014], ["Sr", "1a", 0.205, 0.6921, 0.4932], ["Ge", "1a", 0.718, 0.2068, 0.5087], ["Se", "1a", 0.354, 0.8391, 0.1128], ["S", "1a", 0.0684, 0.1817, 0.5084], ["S", "1a", 0.6867, 0.5501, 0.4977], ["S", "1a", 0.7314, 0.22, 0.8741]], "relaxed_in": "r²SCAN", "starting_structure": "a calculated one from the Open Quantum Materials Database"}, "values": {"electron_frohlich_coupling": 1.16, "electron_polaron_binding_meV": 24, "electron_polaron_mass_m_e": 0.31, "hole_frohlich_coupling": 1.5, "hole_polaron_binding_meV": 32, "hole_polaron_mass_m_e": 0.56, "mean_longitudinal_polar_phonon_meV": 20}, "ground_state": {"method": "r²SCAN", "program": "dft", "energy_above_hull_meV_per_atom": 5, "magnetic_order": "none"}, "notes_on_the_results": {"notes": ["ε∞ is 6.34 and ε₀ is 13.7, and 1/ε∞ − 1/ε₀, as a mean over directions, is 0.0843. The longitudinal polar modes that screen most lie between 10 and 49 meV. One mean stands for them only roughly.", "Electrons, at Γ: the conductivity mass is 0.25, and α uses ⟨√m⟩² = 0.26. Summed over the polar modes, α is 1.16, and with a mean phonon of 21 meV the length √(ħ/2mω) is 26.8 Å. The polaron is bound by 24.1 meV, and its mass is 0.31. Another valley at the zone-boundary point k = (0.5, 0.5, −0.5), 0.13 eV further from the gap, is left out.", "Holes, at the zone-boundary point k = (0.5, 0.5, −0.5): the conductivity mass is 0.42, and α uses ⟨√m⟩² = 0.44. Summed over the polar modes, α is 1.50, and with a mean phonon of 21 meV the length √(ħ/2mω) is 20.5 Å. The polaron is bound by 31.5 meV, and its mass is 0.56.", "With so narrow a calculated gap, ε∞ and a light band's mass can be far off, and the polarons' values with them."]}, "run_times": {"this_property": ["r²SCAN DFPT Γ-point phonons, permittivity and Born charges with their ground state (8 atoms, 5×5×5 k-mesh, 7×7×7 k-mesh for the density and further k-points of its own for the field's response): 4.5 min on 16 vCPUs (Intel Xeon).", "r²SCAN single point with band energies, 2 runs (8 atoms, 5×5×5 k-mesh, bands at 189 k-points): 9 to 10 s each on 16 vCPUs (AMD EPYC).", "r²SCAN single point with band energies, 3 runs (8 atoms, 5×5×5 k-mesh): from 26 s (bands at 15 k-points) to 30 s (bands at 22 k-points) on 4 vCPUs (Intel Xeon), summing to 86 s.", "Together these used 83 vCPU-minutes."]}}